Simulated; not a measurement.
{"formula": "BaIn3", "space_group": "P6_3/mmc", "property": "plasma frequency and Fermi velocity", "method": {"name": "r²SCAN", "program": "The DFT code and BoltzTraP2 26.3.1", "known_error": "In our tests on 28 metals, its plasma frequencies missed the measured ones by 13% in the median and were mostly too high, most of all in the magnets Fe and FeSn, at 1.7 and 2.6 times the measured."}, "notes": ["BoltzTraP2 interpolated the bands from 190 irreducible k-points. The sums over the Fermi surface are at 300 K, without spin–orbit coupling. The plasma frequency is Drude's, unscreened. All electrons are taken to have one mean free path λ, which isn't calculated. Correlations that make electrons heavier are left out."], "structure": {"cell": {"a": 7.736, "c": 4.988}, "sites": [["Ba", "2c", "1/3", "2/3", 0.25], ["In", "6h", 0.8605, 0.721, 0.25]], "relaxed_in": "r²SCAN", "starting_structure": "a calculated one from the Alexandria database"}, "values": {"plasma_frequency_eV": 3.86, "rms_fermi_velocity_1e5_m_per_s": 5.85, "resistivity_times_mean_free_path_1e-16_ohm_m2": 20.5, "lowest_plasma_frequency_eV": 3.01, "highest_plasma_frequency_eV": 5.15, "resistivity_times_mean_free_path_along_best_axis_1e-16_ohm_m2": 12.6, "resistivity_times_mean_free_path_along_worst_axis_1e-16_ohm_m2": 30.0}, "ground_state": {"method": "r²SCAN", "program": "dft", "energy_above_hull_meV_per_atom": 78, "magnetic_order": "none"}, "notes_on_the_results": {"notes": ["The plasma frequency is 3.01 eV in the ab plane and 5.15 along c, with a root mean square of 3.86. On their own k-mesh, these sums have 0.54 states per eV and atom at the Fermi level.", "The resistivity times λ is 30.0 × 10⁻¹⁶ Ω m² in the ab plane and 12.6 along c, with a harmonic mean of 20.5."]}, "run_times": {"this_property": ["r²SCAN single point with band energies, 2 runs (8 atoms, 200 k-points): 24 s (bands at 42 k-points) and 31 s (bands at 84 k-points) on 4 vCPUs (AMD EPYC).", "r²SCAN single point with band energies, 3 runs (8 atoms, 200 k-points): from 10 s (bands at 190 k-points) to 15 s (bands at 320 k-points) on 16 vCPUs (AMD EPYC), summing to 39 s.", "BoltzTraP2, band interpolation and Boltzmann transport, 3 runs (8 atoms, 5 bands): from 3 s (42 irreducible k-points) to 5 s (190 irreducible k-points) on 4 vCPUs (AMD EPYC), summing to 12 s.", "Together these used 15 vCPU-minutes."]}}